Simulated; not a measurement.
{"formula": "La2Ni4AuGe3", "space_group": "P-4m2", "property": "relaxed structure and formation energy", "method": {"name": "r²SCAN", "program": "dft", "known_error": "On alloys and other crystals with few anions or none in our tests, it missed measured formation enthalpies by 0.05 eV per atom and volumes by 1.5% on average. Its competing phases and elements may have used any of our builds. Put on one zero, their energies agreed within 0.13 meV per atom in nine of ten, but about one magnetic run in fifty ended in another state."}, "notes": ["A learned potential took the relaxation's first steps, and DFT finished it. No distortion of lower symmetry was looked for, except any that an order of spins or orbitals brings, so the crystal may be unstable against one.", "The values with spin–orbit coupling rest on a further run, with no atom moved. All the others leave it out.", "The hull is built from a list of measured and predicted phases of these elements, in the same method. Most of those were relaxed by a learned potential and then loosely by DFT, which in a few left the potential's cell as it was.", "In our tests the cohesive energies of 22 transition metals missed by 0.4 eV per atom on average, and a compound carries its elements' errors in proportion.", "The states at the Fermi level are averaged over about 0.1 eV.", "A label such as Ni1 counts that element's sites, in the structure's order.", "The formation energy is relative to double hcp La, ferromagnetic fcc Ni, fcc Au and diamond Ge.", "Our list of phases has no other structure of this formula, so none was compared."], "structure": {"cell": {"a": 4.249, "c": 9.689}, "sites": [["La", "2g", 0, 0.5, 0.2467], ["Ni", "1a", 0, 0, 0], ["Ni", "1b", 0.5, 0.5, 0], ["Ni", "2g", 0, 0.5, 0.6379], ["Au", "1c", 0.5, 0.5, 0.5], ["Ge", "1d", 0, 0, 0.5], ["Ge", "2g", 0, 0.5, 0.8815]], "relaxed_in": "r²SCAN", "before_relaxation": {"source": "a calculated one from the Alexandria database", "space_group": "P-4m2", "cell": {"a": 4.265, "c": 9.807}, "sites": [["La", "2g", 0, 0.5, 0.2468], ["Ni", "1a", 0, 0, 0], ["Ni", "1b", 0.5, 0.5, 0], ["Ni", "2g", 0, 0.5, 0.6404], ["Au", "1c", 0.5, 0.5, 0.5], ["Ge", "1d", 0, 0, 0.5], ["Ge", "2g", 0, 0.5, 0.8813]]}}, "values": {"formation_energy_eV_per_atom": -0.614, "energy_above_hull_meV_per_atom": 48, "cohesive_energy_eV_per_atom": 4.77, "band_gap_eV": 0.0, "states_at_fermi_level_per_eV_per_atom": 0.71, "unenhanced_sommerfeld_coefficient_mJ_per_K2_per_mol_of_atoms": 1.67, "density_g_per_cm3": 8.81, "volume_Å3_per_atom": 17.49, "magnetic_order": "none", "formation_energy_with_spin_orbit_eV_per_atom": -0.619, "band_gap_with_spin_orbit_eV": 0.0, "states_at_fermi_level_with_spin_orbit_per_eV_per_atom": 0.71, "dimensions_of_bonding": 3, "is_polar": false, "nearest_neighbours_Å": {"Ni–Ge": 2.36, "Ni–Au": 2.51, "La–Ni": 3.2}, "neighbours": {"La": "8 Ni (4 at 3.20 and 4 at 3.21 Å), 2 Au at 3.25 Å and 6 Ge at 3.25 Å [1 more Ge at 3.54 Å]", "Ni1 and Ni2": "4 Ge at 2.41 Å, 4 Ni at 3.00 Å and 4 La at 3.20 Å", "Ni3": "3 Ge (1 at 2.36 and 2 at 2.51 Å), 2 Au at 2.51 Å and 4 La at 3.21 Å", "Au": "4 Ni at 2.51 Å, 4 Ge at 3.00 Å and 4 La at 3.25 Å [distorted cuboctahedron]", "Ge1": "4 Ni at 2.51 Å, 4 Au at 3.00 Å and 4 La at 3.25 Å [distorted cuboctahedron]", "Ge2": "5 Ni (1 at 2.36 and 4 at 2.41 Å) and 4 La at 3.25 Å [1 more La at 3.54 Å]"}, "shortest_distances_of_other_pairs_Å": {"Ge–Ge": 3.78}, "lowest_mixture_of_other_formulas": [{"formula": "LaNi2Ge2", "space_group": "I4/mmm", "share_of_atoms": 0.55, "formation_energy_eV_per_atom": -0.701, "structure_is_from": "the Materials Project"}, {"formula": "LaNi5Ge3", "space_group": "Cmcm", "share_of_atoms": 0.18, "formation_energy_eV_per_atom": -0.518, "structure_is_from": "Alexandria"}, {"formula": "LaAu2", "space_group": "Imma", "share_of_atoms": 0.15, "formation_energy_eV_per_atom": -0.883, "structure_is_from": "the Materials Project"}, {"formula": "LaNi4Ge", "space_group": "Cmmm", "share_of_atoms": 0.12, "formation_energy_eV_per_atom": -0.419, "structure_is_by_analogy": true}], "energy_above_that_mixture_meV_per_atom": 48}, "notes_on_the_results": {"notes": ["No lower state came from starting with parallel or opposed spins. The first, coarse run had moments, which died in the relaxation."]}, "run_times": {"relaxation_and_ground_state": ["The learned potential PET-OMat, first guess at the structure, which DFT may not use (10 atoms): 13 s on 4 vCPUs (AMD EPYC).", "r²SCAN single point, 10 runs: from 10 s (10 atoms, 216 k-points, light settings) to 73 s (20 atoms, 98 k-points, spin-polarised, light settings) on 4 vCPUs, summing to 4.8 min.", "r²SCAN single point, 2 runs (20 atoms, spin-polarised, light settings): 41 s (128 k-points) and 50 s (108 k-points) on 16 vCPUs (AMD EPYC).", "r²SCAN relaxation, 3 runs (10 atoms, 4 steps): from 13 s (486 k-points) to 17 s (256 k-points, spin-polarised) on 16 vCPUs (AMD EPYC), summing to 47 s.", "r²SCAN single point with band energies (10 atoms, 256 k-points, bands at 126 k-points): 10 s on 16 vCPUs (AMD EPYC).", "r²SCAN single point with density of states (10 atoms, 147 k-points, 1,176-point k-mesh for the density of states): 33 s on 4 vCPUs (Intel Xeon).", "r²SCAN+SOC single point with density of states (10 atoms, 147 k-points, 1,176-point k-mesh for the density of states): 34 s on 16 vCPUs (AMD EPYC).", "Together these used 71 vCPU-minutes."]}}